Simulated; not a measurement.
{"formula": "SiC", "space_group": "R3m", "property": "point defect", "of": {"defect": "N on C's site", "site": ["C", "3a", 0, 0, 0.5835]}, "method": {"name": "DD-RSH-CAM supercell at one k-point, with the atoms held where r²SCAN left them after a search in PBEsol, and corrected for its size", "program": "VASP 6.6.1, with our DFT code for the band gap and the permittivities, and pydefect 0.10.1 for the correction", "known_error": "Seventeen donors' levels were 0.19 eV from measured ones on average, but the six deeper than 0.1 eV were 0.4 off and the worst 1.7."}, "notes": ["Charges from +1 to −1 were calculated, in a supercell of 120 atoms whose images lie 10.7 Å apart. There, at one mean-value k-point, away from Γ, VASP relaxed ten defect structures with PBEsol, and then, with r²SCAN, the best at each charge that the defect held. A relaxation stops, often at its first step in the second functional, once it is predicted to gain under 4 meV more in the first or 8 meV in the second, and that gain is counted. One that runs out of steps may have up to 50 meV left. The size correction (after Kumagai and Oba) uses a static permittivity of 9.8 to 10.3 by axis. Of three sites it is on the one that is lowest at a charge of +1, by 0.02 and 0.09 eV in PBEsol. Its other charges were started only there, and on another site its levels may differ. Of the five sites that C has, only three were calculated.", "Only the nearest neighbours are listed, so longer bonds may be left out.", "A shallow level's depth isn't the hybrid's own, since the model takes its mass and permittivity from the study in r²SCAN.", "The remaining notes are on the crystal's structure and ground state.", "The gap in r²SCAN is typically 20 to 30% too narrow, by our tests."], "caution": "Some of these results are doubtful; see the notes after them.", "values": {"host_band_gap_eV": 3.08, "stable_charges": [1, 0], "transition_levels": [{"charges": "+1/0", "above_valence_band_eV": 3.03, "below_conduction_band_eV": 0.05, "kind": "shallow donor"}]}, "measured": ["Measured on SiC (15R, R3m): defect level below the conduction band 0.04 eV (single crystal, 3.5e+17 carriers per cm³, for N, donor, compensated n-type, Hall carrier concentration slope).", "Measured on SiC (15R, R3m): defect level below the conduction band 53 meV (for N, donor, shallower sites, Hall effect).", "Measured on SiC (15R, R3m): defect level below the conduction band 64 meV, or 0.064 eV (for N, donor, hexagonal-like site, photoluminescence).", "Measured on SiC (15R, R3m): defect level below the conduction band 0.1 eV (for N, donor, deeper level, cubic site).", "Measured on SiC (15R, R3m): defect level below the conduction band 0.047 eV (for N, donor, shallow h site)."], "structure": {"cell": {"a": 3.078, "c": 37.775}, "sites": [["Si", "3a", 0, 0, 0], ["Si", "3a", 0, 0, 0.1334], ["Si", "3a", 0, 0, 0.2668], ["Si", "3a", 0, 0, 0.5334], ["Si", "3a", 0, 0, 0.7334], ["C", "3a", 0, 0, 0.05], ["C", "3a", 0, 0, 0.1833], ["C", "3a", 0, 0, 0.3167], ["C", "3a", 0, 0, 0.5835], ["C", "3a", 0, 0, 0.7835]], "relaxed_in": "r²SCAN", "starting_structure": "a calculated one from the Materials Project"}, "ground_state": {"method": "r²SCAN", "program": "our DFT code", "energy_above_hull_meV_per_atom": 0, "magnetic_order": "none"}, "notes_on_the_results": {"notes": ["VASP then ran DD-RSH-CAM on two of the defect's structures and on the perfect cell, with the atoms held. Those are the states that were stable in r²SCAN or might become so, and the hybrid hasn't tested any other charge. The valence-band top is the perfect cell's highest level, moved by r²SCAN's step from its k-point to the true top, and the gap of 3.1 eV is DD-RSH-CAM's by our DFT code. DD-RSH-CAM's share of exact exchange falls from 100% at short range to 15% at long range, which is the inverse of the crystal's electronic permittivity, and is half way between at 0.3 Å.", "As the Fermi level rises through the gap, the defect's charge goes from +1 to 0. (+1/0) is shallow: no deeper state of its electron was found, and a hydrogen-like model with a calculated band mass of 0.36 free-electron masses binds it by roughly 0.049 eV. No negative state was found to be stable in the gap.", "Counting from the valence-band top, the study from r²SCAN's energies, in HSE06's gap of 2.9 eV, has (+1/0) shallow, about 0.049 eV from the conduction-band bottom by a hydrogen-like model.", "At a charge of +1, it has 4 Si at 1.91 Å, where C had 4 Si at 1.89 Å.", "In DD-RSH-CAM some of the charge is in a band at a charge of 0, so that state is left out.", "At a charge of −1 the extra electrons spread widely from each of the search's usual starting structures that settled in PBEsol, whose conduction band lies too low. So four distorted starting structures were relaxed again at a k-point where that band lies 0.66 eV higher. None gave a settled structure with those electrons localised in the gap. A DX centre isn't ruled out.", "These further numbers aren't settled. A state at a charge of 0 isn't counted, since some of the charge is in a band. If it is counted, then by DD-RSH-CAM's own states, at +1 and 0, (+1/0) lies 0.11 eV below the conduction-band bottom. The energy of so spread an electron depends on the cell. At its one k-point, the perfect crystal's lowest empty level lies 0.41 eV above the conduction-band bottom, and the electron gains up to 0.25 eV by exchange with itself.", "The remaining notes are on the crystal's structure and ground state.", "Another structure of this formula is level with the crystal within the error of its estimate. The estimate rests on a stored DFT result in VASP's r²SCAN, shifted by a fit to the scale of our DFT code's r²SCAN. Only the shift depends on a structure that a learned potential relaxed."]}, "run_times": {"this_property": ["Our DFT code, r²SCAN DFPT permittivity and Born charges with their ground state (10 atoms, 121 k-points, 256-point k-mesh for the density and further k-points of its own for the field's response): 13 s on 16 vCPUs (AMD EPYC).", "Our DFT code, RPA@r²SCAN dielectric matrix at one q-point with its ground state (10 atoms, 16 k-points, 927 empty bands, 150 eV screening cutoff): 15 s on 16 vCPUs (AMD EPYC).", "Our DFT code, DD-RSH-CAM single point (10 atoms, 121 k-points): 3.4 min on 16 vCPUs (AMD EPYC).", "Our DFT code, DD-RSH-CAM's screened stand-in single point with band energies (10 atoms, 121 k-points, bands at 2 k-points): 3.7 min on 16 vCPUs (AMD EPYC).", "Our DFT code, r²SCAN single point (10 atoms, 121 k-points): 5 s on 4 vCPUs (AMD EPYC).", "Our DFT code, HSE06 single point with band energies (10 atoms, 121 k-points, bands at 2 k-points): 2.6 min on 16 vCPUs (AMD EPYC).", "Our DFT code, r²SCAN single point with band energies (10 atoms, 200 k-points, bands at 4 k-points): 7 s on 4 vCPUs (AMD EPYC).", "Our DFT code, r²SCAN DFPT Γ-point phonons, permittivity and Born charges with their ground state (10 atoms, 121 k-points, 256-point k-mesh for the density and further k-points of its own for the field's response): 18 s on 16 vCPUs (AMD EPYC).", "pydefect, finite-size charge corrections, 10 runs: 2 s each on 4 vCPUs, summing to 20 s.", "Its runs, timed or not, include those on the perfect crystal, and the semilocal search for the defect's structures."]}}